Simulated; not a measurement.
{"formula": "KPuMo2O8", "space_group": "P-3m1", "property": "effective masses", "method": {"name": "r²SCAN without spin–orbit coupling or phonons, as the bare bands' conductivity masses, averaged over each edge's carriers at 300 K", "program": "The DFT code and BoltzTraP2 26.3.1"}, "notes": ["A carrier's mass is the harmonic mean over directions.", "The distance to the next band is the least at one k-point, among the states within 0.1 eV of the edge.", "A density-of-states mass is that of one band with both spins which would hold as many carriers.", "The moments are held in their order, which a real crystal may have lost at 300 K. Another order, even of nearly the same energy, can halve or double a heavy mass.", "Values are capped at 50 mₑ. A heavier mass is only rough, and the interpolation's noise can make it far too light.", "In reality an actinide's 5f bands are much changed by spin–orbit coupling and by correlation, which are left out, so the figures for any edge that is made of them are only a rough guide.", "The remaining notes are on the crystal's structure and ground state.", "A partly filled 5f shell has several states in r²SCAN, and a calculation can end in one that is up to 0.1 eV per atom above the lowest, with another gap and another ranking of the magnetic orders.", "r²SCAN puts the filled 5f levels of plutonium too high and the empty ones too low, so the real gap may be much wider than r²SCAN's, as it was by 1.5 to 2 eV in our tests of three dioxides.", "The ground state's two gaps alone don't show whether spin–orbit coupling has inverted the bands.", "With spin–orbit coupling a gap in r²SCAN is usually too narrow, unless the bands are inverted, so it needn't be nearer the real one than the gap without.", "r²SCAN can choose the wrong magnetic order, or give one to a crystal that really has none."], "caution": "Some of these results are doubtful; see the notes after them.", "values": {"electron_mass_mₑ": 5.9, "electron_masses_by_direction_mₑ": {"in the ab plane": 4.0, "along c": "over 50"}, "electron_density_of_states_mass_mₑ": 7.6, "effective_density_of_conduction_states_at_300_K_per_cm3": 5.3e+20, "conduction_bottom_at": "A", "distance_to_the_next_conduction_band_of_its_spin_eV": 0.0, "distance_to_the_conduction_bottom_of_the_other_spin_eV": 0.41, "hole_mass_mₑ": "over 50", "hole_masses_by_direction_mₑ": {"in the ab plane": "over 50", "along c": "over 50"}, "hole_density_of_states_mass_mₑ": 27, "effective_density_of_valence_states_at_300_K_per_cm3": 3.5e+21, "valence_top_at": "Γ", "distance_to_the_next_valence_band_of_its_spin_eV": 0.12, "distance_to_the_valence_top_of_the_other_spin_eV": "over 3"}, "structure": {"cell": {"a": 5.951, "c": 7.551}, "sites": [["K", "1a", 0, 0, 0], ["Pu", "1b", 0, 0, 0.5], ["Mo", "2d", "1/3", "2/3", 0.2197], ["O", "2d", "1/3", "2/3", 0.9917], ["O", "6i", 0.1698, 0.8302, 0.2979]], "relaxed_in": "r²SCAN", "starting_structure": "a calculated one from the Open Quantum Materials Database"}, "ground_state": {"method": "r²SCAN", "program": "dft", "energy_above_hull_meV_per_atom": 39, "magnetic_order": "ferromagnetic", "kind_of_order_is_decided_in_this_method": false}, "notes_on_the_results": {"notes": ["Spin–orbit coupling, which is left out, takes much of r²SCAN's gap, so the real masses may be far from these, and even several times lighter.", "Electrons, whose edge lies at A: 3.97 mₑ in the ab plane and 340 along c, with a harmonic mean of 5.92. Their density-of-states mass, that of one band with both spins which would hold as many carriers as all their valleys do, is 7.63 mₑ. Two bands of one spin meet at the edge, to within 5 meV. The other spin's edge lies about 0.41 eV higher.", "The valence band comes within 0.02 eV of its top at A too.", "Holes, whose edge lies at Γ: 1100 mₑ in the ab plane and 4400 along c, with a harmonic mean of 1500. Their band comes within 0.02 eV of that edge at A, where the gap counts as direct. Their density-of-states mass, that of one band with both spins which would hold as many carriers as all their valleys do, is 26.9 mₑ. At the edge's own wavevector, the next band of its spin lies 0.13 eV lower. Among the states within 0.1 eV of the edge, that vertical distance falls to about 0.12 eV. The other spin's edge lies about 3.52 eV lower.", "HSE06 puts the conduction bottom at Γ, so the electrons' masses may differ from these.", "HSE06 puts the valence top at L, so the holes' masses may differ from these.", "The gap of these bands, 0.79 eV, is well under HSE06's, 2.57, so their edges may be other states than the real ones, or have other shapes.", "The remaining notes are on the crystal's structure and ground state.", "The ground state's moments on plutonium are the spins alone, without the orbital moments that spin–orbit coupling brings. The real moments on plutonium, and their order, may be quite different, or they may vanish.", "The magnetic order is undecided, since the lowest states are too close to rank with confidence."], "on_the_method": {"known_error": "We have no test on magnets or on bands as narrow as its electrons' and holes', whose masses depend strongly on the functional, and whose real carriers often hop as small polarons."}}, "run_times": {"this_property": ["r²SCAN single point with band energies, 5 runs (12 atoms, 288 k-points, spin-polarised): from 28 s (bands at 12 k-points) to 85 s (bands at 320 k-points) on 16 vCPUs (Intel Xeon), summing to 4.4 min.", "BoltzTraP2, band interpolation and Boltzmann transport (12 atoms, 8 bands, 188 irreducible k-points): 5 s on 4 vCPUs (Intel Xeon).", "Together these used 71 vCPU-minutes."]}}